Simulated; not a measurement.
{"formula": "TbS2", "space_group": "P4/nmm", "property": "plasma frequency and Fermi velocity", "method": {"name": "r²SCAN", "program": "Our DFT code and BoltzTraP2 26.3.1", "known_error": "In our tests on 28 metals, its plasma frequencies missed the measured ones by 13% in the median and were mostly too high, most of all in the magnets Fe and FeSn, at 1.7 and 2.6 times the measured."}, "notes": ["BoltzTraP2 interpolated the bands from 14415 irreducible k-points. The sums over the Fermi surface are at 300 K, without spin–orbit coupling. The plasma frequency is Drude's, unscreened. All electrons are taken to have one mean free path λ, which isn't calculated. Correlations that make electrons heavier are left out.", "The remaining notes are on the crystal's structure and ground state.", "A real form can lie above another if it is made at high pressure or temperature. DFT can also misrank two forms, as r²SCAN puts rutile above anatase, and hcp Co above bcc.", "Tb is calculated as trivalent, with its 4f electrons held in the core, so their moment and levels are left out. Its PAW file is pslibrary's, regenerated with an added f projector that was set by agreement with VASP."], "caution": "The crystal's structure or ground state is in some doubt; see the notes after the results.", "structure": {"origin_choice": 2, "cell": {"a": 3.872, "c": 7.958}, "sites": [["Tb", "2c", 0.25, 0.25, 0.2734], ["S", "2a", 0.75, 0.25, 0], ["S", "2c", 0.25, 0.25, 0.6323]], "relaxed_in": "r²SCAN", "starting_structure": "a calculated one from the Materials Project"}, "values": {"plasma_frequency_eV": 5.42, "rms_fermi_velocity_1e5_m_per_s": 12.8, "resistivity_times_mean_free_path_1e-16_ohm_m2": 21.5, "lowest_plasma_frequency_eV": 0.21, "highest_plasma_frequency_eV": 6.63, "resistivity_times_mean_free_path_along_best_axis_1e-16_ohm_m2": 14.3, "resistivity_times_mean_free_path_along_worst_axis_1e-16_ohm_m2": null}, "ground_state": {"method": "r²SCAN", "program": "our DFT code", "energy_above_hull_meV_per_atom": 73, "magnetic_order_without_4f_moments": "none"}, "notes_on_the_results": {"notes": ["The plasma frequency is 6.63 eV in the ab plane and 0.21 along c, with a root mean square of 5.42. On their own k-mesh, these sums have 0.14 states per eV and atom at the Fermi level.", "The resistivity times λ is 14.3 × 10⁻¹⁶ Ω m² in the ab plane and 13000 along c, with a harmonic mean of 21.5. A product of over 999 isn't given as a value, since it is only rough, and the k-mesh's noise can make it far too low.", "The remaining notes are on the crystal's structure and ground state.", "The crystal lies 73 meV per atom above another structure of this formula, one from the Materials Project in space group P2_1/c."]}, "run_times": {"this_property": ["Our DFT code, r²SCAN single point with band energies, 2 runs (6 atoms, 384 k-points): 10 s (bands at 72 k-points) and 10 s (bands at 168 k-points) on 4 vCPUs (AMD EPYC).", "Our DFT code, r²SCAN single point with band energies, 17 runs (6 atoms, 384 k-points): from 5 s (bands at 320 k-points) to 24 s (bands at 2,883 k-points) on 16 vCPUs (AMD EPYC), summing to 3.6 min.", "BoltzTraP2, band interpolation and Boltzmann transport, 5 runs (6 atoms, 2 bands): from 5 s (72 irreducible k-points) to 51 s (2,601 irreducible k-points) on 4 vCPUs (AMD EPYC), summing to 77 s.", "BoltzTraP2, band interpolation and Boltzmann transport, 2 runs (6 atoms, 2 bands): 4.6 min (7,140 irreducible k-points) and 20 min (14,415 irreducible k-points) on 32 vCPUs.", "Together these used 14 vCPU-hours."]}}